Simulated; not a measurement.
{"formula": "Fe2WO6", "space_group": "Pnnm", "property": "refractive index and optical absorption", "method": {"name": "r²SCAN+U by independent particles, moved to HSE06's gap, without excitons, local fields, phonons or spin–orbit coupling", "program": "dft", "known_error": "We have no test on magnets, and in our tests on 54 other crystals with direct gaps over 1.2 eV, it missed the refractive index measured below the gap by 3% on average."}, "notes": ["In a magnet one shift for all transitions is crude, and those within an ion's own shell, which colour many such crystals, are missing. If p, d or f levels of W form a band edge, spin–orbit coupling mixes them, which can brighten a weak or forbidden transition, though not one that parity forbids, and can shrink the spread between polarisations.", "The onsets share the error of HSE06's gap. In our tests on 44 magnetic insulators of 3d metals, HSE06 missed the measured gap, mostly an edge of absorption, by 0.7 eV on average, and was usually too wide.", "The remaining notes are on the crystal's structure and ground state.", "In our tests on oxides, the gap in r²SCAN with a U missed measured ones by 0.5 eV on average, and was about as often too wide as too narrow.", "r²SCAN+U can choose the wrong magnetic order, or give one to a crystal that really has none."], "values": {"refractive_index_at_long_wavelengths": 2.34, "electronic_permittivity": 5.48, "refractive_index_at_589_nm": 2.48, "refractive_index_at_589_nm_by_polarisation": {"along a": 2.37, "along b": 2.58, "along c": 2.48}, "birefringence_at_long_wavelengths": 0.187, "birefringence_at_589_nm": 0.207, "abbe_number": 13, "onset_of_direct_absorption_at_1_per_μm_eV": 3.51, "onset_above_band_gap_eV": 0.33, "onset_of_direct_absorption_at_10_per_μm_eV": 3.74, "direct_absorption_at_589_nm_per_μm": 0, "efficiency_of_an_ideal_solar_cell_0.5_μm_thick_by_direct_absorption_percent": 1.3}, "structure": {"cell": {"a": 4.711, "b": 5.101, "c": 8.497}, "sites": [["Fe", "4e", 0, 0, 0.1923], ["W", "2c", 0, 0.5, 0], ["O", "4g", 0.1972, 0.1796, 0], ["O", "8h", 0.2298, 0.6577, 0.1639]], "relaxed_in": "r²SCAN+U (U = 2.5 eV on Fe and 3 eV on W)", "starting_structure": "a calculated one from the Alexandria database"}, "ground_state": {"method": "r²SCAN+U", "program": "dft", "energy_above_hull_meV_per_atom": 78, "magnetic_order": "antiferromagnetic"}, "notes_on_the_results": {"notes": ["Every transition is moved up by 0.85 eV, which makes the least direct gap 3.18 eV, as in HSE06. That is also its band gap.", "The transition across r²SCAN+U's least direct gap, at Γ, is weak: its Kane energy 2|p|²/m is 0.03 eV, as a mean over polarisations (0.00 along a, 0.08 along b and 0.00 along c). The first transition at that point whose mean Kane energy is 1 eV or more lies 1.33 eV higher.", "Direct absorption that is under 1 per μm, but can still matter in a thick piece, begins at the least direct gap of 3.18 eV.", "Some polarisation reaches 1 per μm at 3.49 eV, and at 3.58 eV all of them do, a spread of 0.09 eV. By axis, it is first reached at 3.49 eV along a, 3.55 eV along b and 3.58 eV along c.", "Up to 10 eV, the mean ε₂, smoothed by 0.1 eV, has a peak of 8.5 at 4.7 eV.", "Sunlight (AM1.5G) offers 1.1 mA/cm² above the band gap of 3.18 eV, of which a film 500 nm thick on a mirror, with no reflection at its front, absorbs 0.5. With only the radiative loss of a perfect absorber with that gap, a film's efficiency would be 1.3%.", "The remaining notes are on the crystal's structure and ground state.", "Another structure of this formula, a measured one (COD 2310464) in space group Pbcn, lies 68 meV per atom below the crystal."]}, "run_times": {"this_property": ["HSE06 single point with band energies (18 atoms, 54 k-points, bands at 9 k-points, spin-polarised): 55 s on 16 vCPUs (AMD EPYC).", "r²SCAN+U single point with independent-particle optics (18 atoms, 180 k-points, 90-point k-mesh for the optics, 160 bands, k·p interpolation between the k-points, spin-polarised): 59 s on 16 vCPUs (AMD EPYC).", "r²SCAN+U single point with independent-particle optics (18 atoms, 180 k-points, 1 k-point for the optics, 55 empty bands, spin-polarised): 54 s on 16 vCPUs (AMD EPYC).", "Together these used 45 vCPU-minutes."]}}